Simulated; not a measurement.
{"formula": "Cs2SnI6", "space_group": "Fm-3m", "property": "relaxed structure and ground state", "method": {"name": "LAK", "program": "VASP 6.6.1", "in_general": "The crystal is relaxed with density functional theory in VASP, a plane-wave PAW code, using LAK, a meta-GGA functional, with spin. DFT starts from a learned potential's guess (PET-MAD or PET-OMat) where that lies near the starting structure, and from the starting structure too where the guess goes far. A few collinear magnetic orders are tried wherever a moment survives, and the relaxation keeps the starting symmetry unless such an order lowers it. All this is at 0 K, for perfectly ordered crystals, without zero-point energy, spin–orbit coupling, a Hubbard U or long-range dispersion forces. VASP gives the energies, forces and stresses, and our own optimiser moves the atoms and the cell, with the stress corrected for the finite cutoff.", "caveats": ["Spin–orbit coupling, which is left out, may narrow or close this gap. In our tests on 207 iodides, pooled over methods from PBE and r²SCAN to hybrids and G₀W₀, it took 0.2 eV off the gap in the median, and up to 0.5."]}, "structure": {"cell": {"a": 11.851}, "sites": [["Cs", "8c", 0.25, 0.25, 0.25], ["Sn", "4a", 0, 0, 0], ["I", "24e", 0.2461, 0, 0]], "relaxed_in": "LAK", "starting_structure": "a measured one from the Crystallography Open Database", "before_relaxation": {"space_group": "Fm-3m", "cell": {"a": 11.628}, "sites": [["Cs", "8c", 0.25, 0.25, 0.25], ["Sn", "4a", 0, 0, 0], ["I", "24e", 0.2454, 0, 0]]}}, "values": {"volume_Å3_per_atom": 46.24, "density_g_per_cm3": 4.57, "formation_energy_eV_per_atom": -1.019, "band_gap_eV": 0.5, "least_direct_gap_eV": 0.5, "magnetic_order": "none"}, "measured": ["Measured at an unlisted temperature: a = 11.628 Å (Stoumpos et al., Inorganic Chemistry, 2013; COD 4335642). The relaxed volume is 5.9% larger. In the measured cell, the relaxed fractional coordinates put every atom within 0.01 Å of its measured place."], "notes_on_the_results": {"notes": ["Relaxed Cs₂SnI₆: space group Fm-3m, 9 atoms in the primitive cell, 46.24 Å³ per atom, 4.57 g/cm³", "Neighbours: Cs has 12 I at 4.19 Å [CsI₁₂ cuboctahedron]. Sn has 6 I at 2.92 Å [SnI₆ octahedron]. I has 1 Sn at 2.92 Å and 4 Cs at 4.19 Å.", "Formation energy: −1.019 eV per atom, from bcc Cs (space group Im-3m), grey Sn (space group Fd-3m) and solid I₂ (space group Cmce).", "Magnetism: no moments survive from a start with parallel spins.", "Band gap (LAK): 0.50 eV, direct, at Γ. Spin–orbit coupling, which is left out, may narrow or close this gap. In our tests on 207 iodides, pooled over methods from PBE and r²SCAN to hybrids and G₀W₀, it took 0.2 eV off the gap in the median, and up to 0.5."]}, "run_times": {"this_calculation": ["VASP, LAK single point (9 atoms, 16 k-points, spin-polarised, light settings): 2.1 min on 4 vCPUs (Intel Xeon).", "The learned potential PET-OMat, finite-difference Hessian to precondition DFT's relaxation, 2 runs (9 atoms): 10 to 11 s each on 4 vCPUs.", "VASP, LAK relaxation, 2 runs (9 atoms): 4.6 min (4×4×4 k-mesh, 3 steps) and 5.9 min (3×3×3 k-mesh, 4 steps) on 4 vCPUs (AMD EPYC).", "VASP, LAK single point with band energies (9 atoms, 4×4×4 k-mesh, bands at 34 k-points): 22 min on 4 vCPUs (AMD EPYC).", "Together these used 2.3 vCPU-hours."]}}